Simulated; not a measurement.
{"material": "amorphous Nb₅₉Ti₁₈Ba₁₃Si₁₀ oxide", "nominal_atomic_percent": {"Ba": 4.11, "Nb": 18.64, "O": 68.4, "Si": 3.16, "Ti": 5.69}, "how_its_cells_were_made": "The learned potential PET-MAD-S 1.6 cooled 6 melts of about 99 atoms (starting temperature 3300 to 3700 K) at 72 to 82 K/ps, with its pressure corrected to DFT's, to 45% of their starting temperature, and then to 300 K in a few ps. VASP, in r²SCAN+rVV10 without spin, then relaxed each glass's atoms and volume at 0 K. Springs kept the hot anions from pairing. So fast a quench leaves more disorder than a real glass has, and the composition may really crystallise or unmix.", "cell": "Number 6 of 6. One cell's values scatter about the glass's.", "atoms_in_the_cell": {"Ba": 4, "Nb": 18, "O": 67, "Si": 3, "Ti": 6}, "structure": {"method": "A learned potential's quench, last relaxed in r²SCAN+rVV10 by our DFT code.", "cubic_cell_side_angstrom": 11.213, "positions_angstrom": {"Ba": [[3.01, 5.32, 9.43], [4.13, 9.91, 3.9], [3.53, 0.34, 7.55], [8.0, 2.23, 6.02]], "Nb": [[5.43, 2.82, 10.14], [8.65, 1.24, 10.03], [0.44, 2.76, 0.59], [6.43, 10.77, 1.01], [10.12, 5.78, 2.13], [3.39, 1.55, 1.13], [0.79, 8.3, 1.98], [4.03, 7.94, 0.74], [10.27, 7.23, 5.2], [4.46, 7.56, 6.62], [6.58, 5.71, 8.02], [3.62, 4.48, 2.01], [6.79, 6.26, 1.95], [1.0, 8.1, 7.71], [10.27, 11.08, 7.36], [1.23, 10.58, 10.31], [1.04, 2.41, 5.47], [6.61, 2.79, 2.46]], "O": [[4.96, 1.03, 0.16], [1.5, 4.22, 5.25], [7.54, 9.58, 2.04], [3.56, 6.02, 0.93], [3.36, 5.7, 6.73], [10.75, 5.9, 3.87], [0.84, 6.36, 8.43], [8.66, 10.71, 6.49], [6.16, 0.54, 6.97], [5.93, 4.53, 9.4], [0.77, 6.45, 1.67], [4.48, 2.7, 2.47], [6.19, 6.72, 6.17], [0.35, 0.45, 8.97], [8.93, 10.65, 9.21], [6.95, 4.47, 6.67], [2.44, 1.35, 5.21], [9.41, 0.14, 3.61], [8.21, 6.24, 8.62], [10.9, 1.0, 6.12], [5.66, 4.79, 1.96], [10.08, 2.37, 10.53], [4.92, 9.67, 1.32], [3.24, 5.2, 3.6], [0.65, 9.0, 9.34], [6.54, 10.2, 10.35], [8.35, 6.1, 0.64], [3.04, 0.33, 2.31], [6.31, 0.86, 2.46], [8.41, 8.43, 10.41], [2.72, 8.38, 2.12], [4.02, 3.5, 0.06], [6.38, 6.89, 3.63], [1.69, 1.26, 0.11], [3.6, 7.47, 4.96], [9.04, 8.47, 4.52], [0.19, 9.66, 6.8], [6.8, 10.23, 4.65], [9.53, 1.7, 8.16], [7.18, 9.05, 8.05], [1.15, 2.64, 7.44], [3.27, 8.01, 10.4], [0.94, 3.55, 10.12], [8.17, 0.5, 0.43], [2.93, 10.6, 9.9], [0.67, 9.81, 0.78], [6.67, 3.89, 4.18], [0.23, 8.51, 3.67], [10.57, 4.16, 1.42], [5.91, 7.33, 0.71], [10.21, 4.27, 8.11], [7.09, 1.97, 9.42], [2.04, 3.27, 1.67], [4.98, 9.38, 6.42], [4.33, 2.36, 8.83], [10.17, 7.42, 7.18], [10.3, 6.54, 10.27], [9.94, 7.77, 1.37], [8.36, 5.52, 3.01], [6.87, 3.02, 0.7], [10.72, 1.46, 1.67], [2.8, 8.38, 7.52], [10.85, 2.41, 4.07], [8.86, 5.95, 5.53], [5.06, 6.85, 8.4], [1.0, 7.06, 5.76], [8.48, 2.43, 2.94]], "Si": [[9.88, 1.6, 3.05], [7.71, 9.53, 9.47], [9.22, 7.31, 11.16]], "Ti": [[6.76, 10.19, 6.58], [11.09, 2.78, 8.71], [7.19, 5.55, 4.89], [2.4, 5.86, 5.26], [8.27, 9.93, 3.69], [10.13, 6.03, 8.5]]}}, "density": {"method": "The volume that VASP's r²SCAN+rVV10 gave after the learned potential's quench.", "known_error": "It was 4% from the measured density (root mean square) in 45 oxide glasses and dense films.", "g_per_cm3": 4.32}, "thermal_conductivity": {"method": "Calculated by the harmonic theory of Allen and Feldman, in r²SCAN+rVV10 without spin, by our plane-wave PAW DFT code. That relaxed the cell's atoms again at its volume, to 0.003 eV/Å, and found its force constants by perturbation theory, at 500 eV and Γ. They were interpolated to 4×4×4 wavevectors, with the long-ranged forces of the Born charges. A mode's diffusivity sums its couplings to the others by the heat flux, and we gave that sum's delta function a Gaussian's standard deviation of 1.1 meV, which is four spacings of the lower half of the modes. The modes have Bose–Einstein statistics, and the structure is frozen at every temperature. Anharmonicity, the long free paths of sound waves, any electrons' heat and a film's interfaces are left out.", "known_error": "It usually reads low, and it failed its check on films. For about 55 bulk oxide glasses at room temperature, it gave a median 0.8 of the measured value, and 0.65 to 1.1 for eight in ten. About a quarter of those were measured as diffusivities, which we multiplied by our own heat capacities. For 19 oxide and nitride films the median was 0.8 too, but that range was 0.5 to 1.6, and it predicted the changes between one laboratory's films no better than assuming none. In–Zn and In–Ga–Zn oxides read 0.45 to 0.75, and no oxide of Hf or Zr could be checked. Other temperatures are nearly unchecked, and the cold values can be much lower still, as Si₃N₄'s was at 100 K.", "at_300_k_w_per_m_k": 0.709, "along_x_y_and_z_at_300_k_w_per_m_k": [0.706, 0.713, 0.708], "by_temperature_w_per_m_k": {"100 K": 0.369, "150 K": 0.499, "200 K": 0.592, "250 K": 0.659, "300 K": 0.709, "400 K": 0.775, "500 K": 0.813, "600 K": 0.837}}, "dielectric_response": {"method": "Perturbation theory in r²SCAN+rVV10 by our DFT code, on a shifted 2×2×2 mesh, with the ions' part from the harmonic modes at Γ. One soft mode can dominate that part in a cell.", "known_error": "These weren't themselves checked against measurements. In 356 oxide cells both constants were a median 2% above those of a method in VASP, whose static constant erred by about 25% against measured oxides. That one was 1.6 to 1.8 times too high for five of nine films with much La or Zr, and only 0.4 to 0.6 of the four highest measured constants, those of Nb₂O₅, SrTa₂O₆, LaLuO₃ and a bismuth borate.", "electronic_dielectric_constant": 4.21, "static_dielectric_constant": 19.3, "mean_born_charges_e": {"Ba": 2.92, "Nb": 5.91, "O": -2.38, "Si": 3.9, "Ti": 4.95}}, "run_times": ["r²SCAN+rVV10 relaxation, perturbation theory with a field and Allen–Feldman sums in our DFT code (98 atoms): 582 s on 16 vCPUs (AMD EPYC)."]}